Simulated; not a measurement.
{"material": "amorphous Y₀.₉Nb₀.₁O₁.₆ on GaN", "family": "amorphous insulators on GaN and silicon carbide", "design": {"channel": "GaN", "host": "Y", "guest": "Nb", "share": 0.1, "nitrogen": 0}, "what": "band alignment of amorphous Y₀.₉Nb₀.₁O₁.₆ on GaN(0001)", "method": "The line-up is the mean of 10 stacks in r²SCAN, and the insulator's edges are the median of 6 vibrating cells in dielectric-dependent PBE0. All were quenched with the learned potential PET-MAD. The channel's edges are HSE06's, with spin–orbit coupling. The code is our DFT code, but for the channel's lattice and spin–orbit shift and the permittivity, which are VASP's. The interfaces are abrupt, with no interlayer. A stack has a gap if r²SCAN gives it over 0.3 eV at its one k-point. The others are averaged in, and the barriers are unsound if they are the majority. The optical permittivity is from r²SCAN in VASP.", "check_against_measurements": {"summary": "Barriers for holes were compared with 18 photoemission values from three groups, mostly of simple oxides on GaN. A change of insulator within one group's values was 0.63 eV off, against 1.03 eV for predicting no change, but among the metal oxides alone it was hardly better than predicting no change. Barriers for electrons failed the same check (1.6 eV off, no better than no change), and oxynitrides, the interface's own dipole and the other properties are unchecked.", "properties": {"barrier for holes": {"bar": "missed, with an error in a change of 0.63 eV, where 0.5 was allowed and predicting no change gives 1.03", "least_change_taken_as_resolved": "0.65 eV"}}, "failed": {"barrier for electrons": "an error in a change of 1.63 eV, against a bar of 0.50 and 1.60 for predicting no change"}}, "known_limit": "Against 12 measured cases on GaN and SiC, ten of this method's conduction edges were within about 0.8 eV, as often high as low. MgO's was about 3 eV too low, and that of an oxide of Al and Ti 1.5 eV too high. So a change in the barrier for electrons between insulators was no better than predicting none.", "caveats": ["By our own rule, a cell is partly crystallised if its cations' strongest Bragg peak is over half a perfect crystal's. Glassy ones have 0.15 to 0.4 of it, and some lie between.", "The hybrid's gaps of these glasses can miss those of real films by about 2 eV either way. Silica's is 9.9 eV against a measured 8.9 (Afanas'ev and Stesmans, 2000), and MgO's barriers on GaN are 2.3 eV for holes and 0.1 for electrons, against a measured 1.2 and 2.8 (Supardan and colleagues, 2019)."], "percent_of_stacks_with_a_gap": 100.0, "channel_gap_ev": 3.154, "values": {"electron_barrier_ev": 1.251, "hole_barrier_ev": 1.291, "insulator_gap_ev": 5.696, "density_g_cm3": 4.962, "optical_permittivity": 3.912}, "standard_errors_of_sampling": {"electron_barrier_ev": 0.092, "hole_barrier_ev": 0.114, "insulator_gap_ev": 0.092, "density_g_cm3": 0.043, "optical_permittivity": 0.032}, "partly_crystallised_but_counted_with_the_rest": {"stacks": "2 of 10", "cells_of_the_glass": "0 of 6"}, "definitions": "The barrier for holes is the channel's valence edge less the insulator's, and that for electrons is the insulator's conduction edge less the channel's. By our own rule, the glass's valence edge passes over one filled level for every 20 anions, which in oxides usually puts it 0.2 to 0.7 eV under the highest, and with nitrogen can put it further. Its conduction edge passes over up to as many empty levels that are spread over fewer than ten atoms.", "run_times": ["r²SCAN and HSE06 on the channel's crystal in our DFT code (4 atoms): 11 s on 16 vCPUs (Intel Xeon).", "melt, quench and vibrations of the glass with PET-MAD, 6 runs (99 atoms): 1,892 to 1,961 s each on 4 vCPUs (AMD EPYC).", "r²SCAN relaxation of the glass in our DFT code, 6 runs (99 atoms): 139 to 394 s each on 16 vCPUs (AMD EPYC).", "levels of the glass in our DFT code, once with HSE06 and twice with dielectric-dependent PBE0, 6 runs (99 atoms): 186 to 513 s each on 16 vCPUs (AMD EPYC).", "melt and quench of the insulator on the channel with PET-MAD, 10 runs (281 atoms): 784 to 1,412 s each on 16 vCPUs (AMD EPYC, Intel Xeon).", "r²SCAN relaxation of the stack in our DFT code, 10 runs (371 atoms): 398 to 1,115 s each on 16 vCPUs (AMD EPYC, Intel Xeon)."]}